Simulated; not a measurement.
{"property": "adsorption energy", "adsorbate": "SiH3(NMe2)", "adsorbate_name": "(dimethylamino)silane", "adsorbate_formula": "C2H9NSi", "surface": "α-cristobalite SiO₂(101) with 4.9 single silanols per nm²", "series": ["Adsorption of the dimethylaminosilanes on α-cristobalite SiO₂(101) with 4.9 single silanols per nm², changing the number of amino groups", "Adsorption of the monoaminosilanes on α-cristobalite SiO₂(101) with 4.9 single silanols per nm², changing the amino group", "Adsorption of SiH3(NMe2) on hydroxylated crystalline oxides, changing the oxide", "Adsorption of SiH3(NMe2) on hydroxylated SiO₂, changing its form and face", "Adsorption of SiH3(NMe2) on the metals, nitrides and oxides that meet in selective deposition, changing the surface", "Adsorption of SiH3(NMe2) on α-cristobalite SiO₂(101), changing how the surface is ended"], "definition": "The energy of the slab with one adsorbate, less those of the relaxed clean slab and the free adsorbate, so that a negative one means binding. It has no zero-point, thermal or spin–orbit term.", "method": "Plane-wave PAW DFT, with a dipole correction and Gaussian smearing of 0.01 eV, extrapolated to none. r²SCAN+rVV10 relaxed the slabs at a cutoff of 570 eV with the Γ point. rev-vdW-DF2, RPBE-D3, HSE06-D3 and ωB97M-V are self-consistent single points on those structures, at 510 eV (570 for ωB97M-V). D3 is the dftd3 library's, with zero damping for RPBE and Becke–Johnson damping for HSE06. The free adsorbate is in a box, at Γ, relaxed from a conformer that the learned potential OrbMol chose. The DFT code's cutoffs are the middle of a smooth edge, and its single points have its search for lower electronic states. The slab's runs have no spin, and that with the adsorbate was tested for a magnetic state.", "slab": "The slab was cut from the bulk crystal, with two sheets of tetrahedra. Its lowest layers are held at the bulk's places, and their cut bonds are capped with H. Its top was annealed with the learned potential PET-MAD-S 1.6, and r²SCAN+rVV10 then chose among several forms. Its cell has 64 O, 32 Si and 16 H, and one adsorbate on one side, which is 0.61 per nm².", "search": "The learned potential PET-MAD with D3 and another learned potential proposed poses from 240 starts and 48 further moves. DFT took a few steps in 10 trials, and went on to relax 5. The search was for the whole molecule, and didn't look for its reactions, whose products may lie much lower. Starts were put in contact, so a barrier may lie between the gas and a structure here.", "known_errors": "Against 14 measured energies of small molecules on hydroxylated silica, r²SCAN+rVV10 failed our check. It missed them by 0.51 eV on average (95% of their mean), mostly binding too strongly, and changes between like cases by 0.30 eV (326%). The other methods' errors in the energies were 83% in rev-vdW-DF2, 78% in RPBE-D3, 101% in HSE06-D3 and 93% in ωB97M-V. All but one of those cases set a powder against the best site of a small patch of glass, which has deep hollows and strained Si. They leave out additions across a Si–O bond, by a rule made after the first results. On quartz, the one crystal, r²SCAN+rVV10's error was 5%. None of those adsorbates had Si. In 76 adsorptions of molecules on silicon and, less often, its oxide and nitride, mostly weak ones, the mean differences from our values corrected to CCSD(T) were 8% (0.05 eV) for r²SCAN+rVV10, 10% for rev-vdW-DF2, 12% for ωB97M-V, 15% for RPBE-D3 and 17% for HSE06-D3. In 70 random cases, two searches that were at least as thorough as this one differed by over 0.05 eV in five (by up to 1.2 eV, or about 50%), and in a sixth only one of them found a minimum with the molecule whole. So a lower structure is missed in a few per cent or more. In 25 cases, 1.3 to 2 times the area moved the energy by 0.02 eV on average (1%), and 0.19 at most. In 27 cases on nine crystalline faces, a slab half as thick again moved it by 0.01 eV on average (1%) and 0.08 at most, but on rutile TiO₂(110) the thickness moved it by up to 0.3 eV (12%).", "adsorption_energy_eV": {"r²SCAN+rVV10": -0.72, "rev-vdW-DF2": -0.71, "RPBE-D3": -0.71, "HSE06-D3": -0.78, "ωB97M-V": -0.7}, "agreement": "The 5 functionals agree on the sign. They span 0.08 eV, or 11% of r²SCAN+rVV10's value.", "log10_of_the_desorption_rate_per_s": {"about": "Only an estimate, which takes the binding energy for the barrier. Its prefactor of 1e16 per second is assumed, and could be off by two or three powers of ten. Each 0.1 eV of error in the energy is about another, and r²SCAN+rVV10 mostly binds too strongly, so the true rate is probably higher, and may lie outside the range. A reaction may come first.", "150 °C": {"r²SCAN+rVV10": 7, "range_over_the_functionals": [7, 8]}, "300 °C": {"r²SCAN+rVV10": 10, "range_over_the_functionals": [9, 10]}}, "in_r²SCAN+rVV10": {"geometry": {"about": "A bond here is a distance within 0.4 Å of the sum of two covalent radii, or 0.3 Å with H.", "binding": "No atom of it is within bonding distance of the surface. It accepts 1 hydrogen bond.", "hydrogen_bonds_ang": [{"surface O–H···N": 1.67}], "height_of_its_lowest_Si_over_the_outermost_O_ang": 1.68, "its_most_changed_bonds_free_and_adsorbed_ang": {"Si–N": [[1.717, 1.753]], "C–N": [[1.45, 1.468], [1.45, 1.466]], "Si–H": [[1.496, 1.48], [1.483, 1.489], [1.483, 1.479]]}, "largest_move_in_the_slab_but_for_H_ang": {"O": 0.3}, "shortest_distance_to_its_periodic_images_ang": 8.45}, "parts_of_the_energy_eV": {"straining_the_slab": 0.15, "straining_the_adsorbate": 0.04, "joining_the_two_in_those_shapes": -0.91}, "rVV10's_term_within_the_whole_eV": -0.25, "bader_charges_e": {"net_on_the_adsorbate's_atoms": 0.09, "at_its_closest_bonds_before_and_after": {"surface H (which had bonds to 1 O)": [0.62, 0.62], "adsorbate N (which had bonds to 2 C and 1 Si)": [-1.54, -1.5]}}, "dipole_of_the_free_adsorbate_debye": 1.03, "shift_of_the_vacuum_level_on_adsorption_eV": -0.4, "other_relaxed_structures": [{"binding": "No atom of it is within bonding distance of the surface, and it has no ordinary hydrogen bond.", "energy_from_the_same_zero_eV": -0.4}], "structure": {"about": "In Å, from the slab's nearest atom, with z along the outward normal.", "cell_ang": [[12.857, 0.0, 0.0], [-2.052, 12.692, 0.0], [0.0, 0.0, 29.0]], "adsorbate": ["Si -1.94 -1.48 1.26", "H -2.34 -2.24 2.48", "H -2.03 -2.35 0.07", "H -2.79 -0.27 1.13", "C 0.75 -1.96 1.30", "N -0.28 -0.92 1.36", "C 0.02 0.07 2.40", "H 0.87 -2.48 2.26", "H 1.71 -1.51 1.03", "H 0.50 -2.70 0.53", "H 0.06 -0.38 3.40", "H 0.98 0.54 2.19", "H -0.75 0.85 2.40"], "nearest_atoms_of_the_slab": ["H 0.00 0.00 0.00", "O 0.24 0.55 -0.82", "O -0.15 -3.97 -1.75", "H 3.74 -0.28 -0.36", "O -2.74 -4.13 -2.21", "O -3.87 -0.81 -1.77", "O 0.98 -1.60 -2.25", "O 4.08 -2.68 -0.75", "O -1.37 -0.68 -2.61", "Si 0.88 -3.15 -2.69", "Si -1.41 -4.98 -1.84", "H -5.19 -3.49 -0.37", "O -1.75 -5.69 -0.42", "O 3.91 0.67 -0.36", "O -5.41 -2.55 -0.42", "H 0.25 2.84 -0.39", "O 2.36 -3.76 -2.46", "Si -5.13 -1.81 -1.84", "Si 0.14 -0.21 -2.23", "H 4.98 -2.65 -0.40", "Si -2.84 -0.03 -2.74"]}}, "orbital_levels_from_the_vacuum_eV": {"about": "A thin slab's edges differ from a thick crystal's, and may be those of either face. An empty level within 1.2 eV of the vacuum is left out.", "r²SCAN+rVV10": {"clean_slab_over_the_whole_zone": {"highest_filled": -8.31, "lowest_empty": -1.59}, "free_adsorbate": {"highest_filled": -5.36}, "with_the_adsorbate_on_the_mesh": {"highest_filled": -6.31, "shares_of_those_on_the_adsorbate": [0.84]}}, "HSE06": {"clean_slab_over_the_whole_zone": {"highest_filled": -9.17, "lowest_empty": -1.4}, "free_adsorbate": {"highest_filled": -6.06}, "with_the_adsorbate_on_the_mesh": {"highest_filled": -6.99, "shares_of_those_on_the_adsorbate": [0.85]}}}, "runs_below": "They are those on the slab with its adsorbate, and any that ran out of memory. The references' had like inputs, and are left out with their warnings. The first steps were stopped after six on purpose, which the DFT code can call a failure.", "run_times": ["relaxations with a learned potential, and not DFT (125 atoms): 37 s on one shared H100.", "search for poses with the learned potential PET-MAD-S 1.6.0 and D3 (125 atoms): 1,978 s on 16 vCPUs (AMD EPYC).", "r²SCAN+rVV10 first steps from several poses in the DFT code, 3 runs (125 atoms): 377 to 393 s each on 8 vCPUs (AMD EPYC, Intel Xeon).", "r²SCAN+rVV10 relaxation, 5 runs (125 atoms): 154 to 390 s each on 8 vCPUs (AMD EPYC).", "r²SCAN+rVV10 single point, 2 runs (125 atoms): 129 to 211 s each on 8 vCPUs (AMD EPYC).", "run in the DFT code that needed more memory: 106 s on 8 vCPUs (AMD EPYC).", "r²SCAN+rVV10 single point (125 atoms): 95 s on 16 vCPUs (AMD EPYC).", "rev-vdW-DF2 and RPBE single points (125 atoms): 57 s on 8 vCPUs (AMD EPYC).", "HSE06 single point (125 atoms): 16 s on one H200.", "ωB97M-V single point (125 atoms): 22 s on one H200."]}